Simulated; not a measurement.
{"formula": "BaPt6B3", "space_group": "P1", "property": "Bader charges", "method": {"name": "r²SCAN, with Bader's analysis of the density", "program": "our DFT code", "known_error": "In our tests on over 100 crystals, our DFT code's and VASP's mean charges of an element differed by 0.01 e in the median, and by about 0.3 e at most, in perchlorates, where our DFT code's match a calculation with all the electrons."}, "notes": ["Sites are numbered by element in the order of the structure's list, and are given only where an element's atoms differ by 0.05 e or more.", "A Bader charge is not an oxidation state: in a salt it's usually smaller, and in an alloy it also counts how the atoms share the space.", "Our own script averages the atoms' charges, and gives any maximum of the density on a bond between two like atoms of a non-metal or metalloid to those atoms.", "Electrons between the atoms, as in an electride, count as an atom's unless the density has a maximum there.", "The values leave out spin–orbit coupling."], "values": {"mean_charges_e": {"Ba": 1.38, "Pt": -0.44, "B": 0.42}, "charges_of_unlike_sites_e": {"Pt1": -0.47, "Pt2": -0.5, "Pt3": -0.31, "Pt4": -0.38, "Pt5": -0.52, "Pt6": -0.44, "B1": 0.31, "B2": 0.42, "B3": 0.52}, "mean_basin_volumes_Å3": {"Ba": 22.8, "Pt": 20.1, "B": 6.9}}, "structure": {"cell": {"a": 5.451, "b": 5.71, "c": 6.174, "alpha": 73.64, "beta": 63.64, "gamma": 77.05}, "sites": [["Ba", "1a", 0, 0, 0], ["Pt", "1a", 0.2008, 0.4881, 0.8848], ["Pt", "1a", 0.332, 0.9809, 0.4255], ["Pt", "1a", 0.4515, 0.4922, 0.3879], ["Pt", "1a", 0.6843, 0.5137, 0.885], ["Pt", "1a", 0.7259, 0.9819, 0.574], ["Pt", "1a", 0.9486, 0.4929, 0.3926], ["B", "1a", 0.055, 0.6956, 0.5818], ["B", "1a", 0.3392, 0.3198, 0.1881], ["B", "1a", 0.606, 0.3204, 0.6684]], "relaxed_in": "r²SCAN", "starting_structure": "a calculated one from the Alexandria database"}, "ground_state": {"method": "r²SCAN", "program": "our DFT code", "energy_above_hull_meV_per_atom": 71, "magnetic_order": "none"}, "run_times": {"this_property": ["Our DFT code, r²SCAN single point with Bader charges (10 atoms, 576 k-points): 37 s on 16 vCPUs (Intel Xeon)."]}}